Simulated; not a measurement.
{"formula": "ZnGaAlSe4", "space_group": "I-4", "property": "refractive index and optical absorption", "method": {"name": "r²SCAN by independent particles, moved to HSE06's gap, without excitons, local fields, phonons or spin–orbit coupling", "program": "dft", "known_error": "In our tests on 54 crystals with direct gaps over 1.2 eV, it missed the refractive index measured below the gap by 3% on average, while Abbe numbers were about a quarter too high, and absorption near the edge was often only half the measured."}, "notes": ["The onsets share the error of HSE06's gap. In our tests on 150 semiconductors to which it gave 1 to 4 eV, HSE06 missed the measured gap by 0.3 eV on average, and was up to about 1 eV too narrow in ionic ones.", "The remaining notes are on the crystal's structure and ground state.", "The gap in r²SCAN is typically 20 to 30% too narrow, by our tests."], "caution": "Some of these results are doubtful; see the notes after them.", "structure": {"cell": {"a": 5.573, "c": 10.901}, "sites": [["Zn", "2a", 0, 0, 0], ["Ga", "2b", 0, 0, 0.5], ["Al", "2c", 0, 0.5, 0.25], ["Se", "8g", 0.2385, 0.2542, 0.6327]], "relaxed_in": "r²SCAN", "starting_structure": "a calculated one, made by putting other elements into a structure from the Materials Project or the Crystallography Open Database and relaxing it with the learned potential PET-OMat"}, "values": {"refractive_index_at_long_wavelengths": 2.48, "electronic_permittivity": 6.13, "refractive_index_at_589_nm": 2.63, "refractive_index_at_589_nm_by_polarisation": {"across c": 2.63, "along c": 2.65}, "birefringence_at_long_wavelengths": 0.013, "birefringence_at_589_nm": 0.02, "abbe_number": null, "onset_of_direct_absorption_at_1_per_μm_eV": 2.79, "onset_above_band_gap_eV": 0.05, "onset_of_direct_absorption_at_10_per_μm_eV": 3.58, "direct_absorption_at_589_nm_per_μm": 0, "efficiency_of_an_ideal_solar_cell_0.5_μm_thick_by_direct_absorption_percent": 7.1}, "ground_state": {"method": "r²SCAN", "program": "dft", "energy_above_hull_meV_per_atom": 2, "magnetic_order": "none"}, "notes_on_the_results": {"notes": ["Every transition is moved up by 0.49 eV, which makes the least direct gap 2.75 eV, as in HSE06. That is also its band gap.", "The transition across r²SCAN's least direct gap, at Γ, is allowed: its Kane energy 2|p|²/m is 6.31 eV, as a mean over polarisations (9.5 across c and 0.00 along c). That is summed over the 2 transitions within about 0.03 eV of the lowest. Another strong transition lies only 0.09 eV higher, and isn't counted.", "The polarisations' onsets lie close together: their spread, from where one reaches 1 per μm to where all do, is 0.08 eV.", "Up to 10 eV, the mean ε₂, smoothed, has peaks of 4.4 at 4.0 eV and 12 at 6.1 eV.", "The mean index rises by 0.1492 from 656 to 486 nm, for an Abbe number of 11.0, which doesn't count, since the crystal absorbs at or near those wavelengths.", "Sunlight (AM1.5G) offers 3.6 mA/cm² above the band gap of 2.75 eV, of which a film 500 nm thick on a mirror, with no reflection at its front, absorbs 3.1. With only the radiative loss of a perfect absorber with that gap, a film's efficiency would be 7.1%.", "Spin–orbit coupling, which is left out, narrows the least direct gap by 0.15 eV, and may move the onsets by as much."]}, "run_times": {"this_property": ["HSE06 single point with band energies (7 atoms, 4×4×4 k-mesh, bands at 2 k-points): 19 s on 16 vCPUs (AMD EPYC).", "r²SCAN single point with independent-particle optics, 2 runs (7 atoms, 5×5×5 k-mesh): 16 s (1 k-point for the optics, 13 empty bands) and 2.7 min (32 empty bands) on 4 vCPUs (AMD EPYC).", "Together these used 17 vCPU-minutes."]}}